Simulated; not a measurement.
{"formula": "Ba4Pd", "space_group": "I4/mmm", "property": "orbital make-up of the electronic states", "method": {"name": "r²SCAN+rVV10, with Löwdin's projections of the states", "program": "our DFT code", "known_error": "In our tests on 61 crystals, our DFT code and VASP agreed within 0.05 eV on a centre and 1 point on a share nine times in ten, but another choice of orbitals often changes a share by 10 to 60% of itself, and typically moves a centre by 0.1 eV, or by 0.3 for an early metal's d and 0.7 for a metal's p."}, "notes": ["Our DFT code projects the states on free atoms' orbitals, made orthogonal by Löwdin's method, and our own script averages over energy, so counts and shares are approximate.", "A shell's centre is the mean energy of the middle 80% of its filled states, over all its element's atoms, and its marks are the means around their 10% and 90% points. Its count includes its share of the bonds, so a formally empty shell has one too.", "Energies are from the Fermi level, and states are counted down to −12 eV, or −17 for Ba 5p. A shell may have gaps between its marks, so its centre is a mean and needn't be a level. Weight in a distant band can pull a mark far out, and the centre too.", "Densities of states are of both spins, and are converged to about 5%, except beside narrow peaks and in dips. Those at the Fermi level are averaged over about 0.1 eV, so beside a steep edge they take in its tail.", "The rest of the states lies in shells that aren't named, such as most elements' outer s, or in no orbital, as between the atoms. Most metals' empty p shells aren't projected on, so their neighbours' counts and shares take in part of that weight.", "The empty d shell of Ba is projected on for the shares, and not for the counts.", "The d shell of Ba is wide enough to take in part of the neighbours' states, so its weight at the Fermi level can be too high.", "These states are calculated without spin–orbit coupling, which would split Ba 5p."], "caution": "The crystal's structure or ground state is in some doubt; see the notes after the results.", "values": {"filled_shells": {"Ba 5p": {"electrons_per_atom": 6.0, "centre_eV": -14.47, "lower_mark_eV": -14.7, "upper_mark_eV": -14.2}, "Pd 4d": {"electrons_per_atom": 9.7, "centre_eV": -3.04, "lower_mark_eV": -3.2, "upper_mark_eV": -2.9}}, "states_at_the_fermi_level_per_eV_per_atom": 0.62, "mean_states_per_eV_per_atom_in_ranges_from_the_fermi_level": {"−1.5 to 0 eV": 0.8, "−0.3 to 0 eV": 0.88, "0 to 0.3 eV": 0.54, "0 to 1.5 eV": 1.62}, "shares_at_the_fermi_level_percent": {"Ba 5d": 78, "Pd 4d": 1, "the rest": 21}, "states_at_the_fermi_level_per_eV_per_atom_of_its_element": {"Ba 5d": 0.6, "Pd 4d": 0.022}}, "structure": {"cell": {"a": 6.372, "c": 13.081}, "sites": [["Ba", "4c", 0, 0.5, 0], ["Ba", "4e", 0, 0, 0.2375], ["Pd", "2a", 0, 0, 0]], "relaxed_in": "r²SCAN+rVV10", "starting_structure": "a calculated one from the Open Quantum Materials Database"}, "ground_state": {"method": "r²SCAN+rVV10", "program": "our DFT code", "energy_above_hull_meV_per_atom": 8, "magnetic_order": "none"}, "notes_on_the_results": {"notes": ["Within 1.5 eV of the Fermi level the density of states, per eV and atom and averaged over about 0.1 eV, is highest (3.13) at +0.65 eV. It stays above half of that from +0.48 to +0.78 eV. Within 1.5 eV of the Fermi level it is lowest (0.28) at the lower end of that range.", "The remaining notes are on the crystal's structure and ground state.", "The crystal lies 8 meV per atom above another structure of this formula, one built by analogy with a form of PdCl₄, in space group C2/c."]}, "run_times": {"this_property": ["Our DFT code, r²SCAN+rVV10 single point with density of states, 2 runs (5 atoms, 6×6×6 k-mesh, 12×12×12 k-mesh for the density of states): 16 to 17 s each on 16 vCPUs (AMD EPYC).", "Of these, the runs added for the analysis of the shells (methods run: r²SCAN+rVV10) used 4.5 vCPU-minutes.", "Of these, the runs added for the analysis of the Fermi level (methods run: r²SCAN+rVV10) used 4.3 vCPU-minutes.", "A calculation may also rest on runs that weren't added for it."]}}